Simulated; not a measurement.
{"formula": "SiSb", "space_group": "C2/m", "property": "band gap under pressure", "method": {"name": "r²SCAN+rVV10, from cells of slightly less and more volume with the shape and atoms relaxed, at 0 K", "program": "dft", "known_error": "In our tests of r²SCAN on nine mostly stiff crystals without moments, the gap's dE/d ln V was on average 1.0 eV from the measured one and its dE/dP 7 meV per GPa, though a soft crystal's error per GPa can be many times that."}, "notes": ["Its molecules, chains or layers are only weakly bound to one another, so the modulus, and any slope per GPa, is rough.", "The slopes leave out spin–orbit coupling, which can change them.", "The remaining notes are on the crystal's structure and ground state.", "Without spin–orbit coupling, a narrow gap in r²SCAN+rVV10 of a compound of Sb, Te, Hg or Tl can be too wide as well as too narrow."], "structure": {"cell": {"a": 16.973, "b": 4.007, "c": 10.246, "beta": 105.28}, "sites": [["Si", "4i", 0.0622, 0, 0.0832], ["Si", "4i", 0.2675, 0, 0.7067], ["Si", "4i", 0.3685, 0, 0.5909], ["Sb", "4i", 0.0334, 0, 0.3224], ["Sb", "4i", 0.3335, 0, 0.3285], ["Sb", "4i", 0.3489, 0, 0.9593]], "relaxed_in": "r²SCAN+rVV10", "starting_structure": "a guess, made by putting other elements into a known structure and scaling its cell"}, "values": {"gap_slope_with_pressure_meV_per_GPa": -190, "gap_slope_with_log_volume_eV": 3.55, "least_direct_gap_slope_with_log_volume_eV": 4.44, "hydrostatic_bulk_modulus_GPa": 18.6}, "ground_state": {"method": "r²SCAN+rVV10", "program": "dft", "energy_above_hull_meV_per_atom": 105, "band_gap_eV": 0.69, "band_gap_with_spin_orbit_eV": 0.7, "magnetic_order": "none"}, "notes_on_the_results": {"notes": ["With 2% less and more volume (steps of 0.02 in ln V), and the shape and atoms relaxed, the pressure changes by +0.41 and −0.34 GPa, which is a bulk modulus of 18.6 GPa. Each 1% of volume changes a by 0.75%, b by 0.02% and c by 0.47%, and the angles too.", "The r²SCAN+rVV10 gap changes by −67 meV when squeezed and by +75 meV when stretched, so dE/d ln V is 3.55 eV and dE/dP is −190.4 meV per GPa.", "The least direct gap changes by −85 meV when squeezed and by +93 meV when stretched, so its dE/d ln V is 4.44 eV and its dE/dP is −238.3 meV per GPa."]}, "run_times": {"this_property": ["r²SCAN+rVV10 relaxation in a fixed cell, 9 runs (12 atoms, 120 k-points): from 12 s (3 steps) to 22 s (5 steps) on 16 vCPUs (AMD EPYC), summing to 2.3 min.", "r²SCAN+rVV10 single point with band energies, 3 runs (12 atoms, bands at 38 k-points): from 6 s (81 k-points) to 8 s (60 k-points) on 16 vCPUs (AMD EPYC), summing to 22 s.", "Together these used 43 vCPU-minutes."]}}